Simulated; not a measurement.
{"material": "amorphous Ge₄₄S₃₂Te₂₄", "family": "selector and phase-change alloys", "design": {"base": "Ge", "second": "Te", "second_percent": 24, "third": "S", "third_percent": 32, "fourth": null, "fourth_percent": 0}, "nominal_atomic_percent": {"Ge": 44.0, "S": 32.0, "Te": 24.0}, "method": "A learned potential (a NEP) cooled 6 melts of about 100 atoms (starting temperature 1200 K) at 0.7 K/ps, under 0.3 GPa, and another, PET-MAD, annealed them. r²SCAN+rVV10 then relaxed each glass's atoms and volume at 0 K. The melts were cooled under a load, which was chosen to bring six trial glasses near their measured densities. So fast a quench leaves more disorder than a real glass has, and the composition may really crystallise or unmix. VASP then calculated the cells in r²SCAN+rVV10 at one k-point, without spin. A cell counts as relaxed if no force is over 0.15 eV/Å. A learned potential proposes how the ions follow a strain or a field, and directions in which it slides are pinned. That can leave one cell's modulus a fifth too high. The moduli are Voigt's averages, an upper bound. Neighbours are counted within 0.4 Å of the sum of their covalent radii but not across four-membered rings, and their means are over the atoms. The mean bond length averages each kind of bond's median. The formation energy is from the elements' crystals and molecules, whose runs had their own cutoff and k-meshes, with no correction. The electrons' responses are plain r²SCAN's. The spectrum is of independent electrons on a finer mesh, with the empty bands raised by HSE06's shift. Tauc's line is fitted where α is 100,000 to 400,000 per cm. The index is at 1550 nm, from that spectrum alone. The index leaves out the defects' absorption, below the Tauc gap or under 0.25 eV in r²SCAN. From that cut up to the foot of the range of Tauc's fit, or to 0.2 eV above the cut if that is higher, ε₂ is capped by a curve of Tauc's form, (1 − cut/E)², which is scaled to meet the spectrum there, so that ε₂ falls to zero with no step. That shape is a choice. The index's standard error holds the cut and the cap still. A nearly gapless cell's index can be a fifth from the others'.", "check_against_measurements": {"summary": "Against measurements on chalcogenide films and glasses, this method's mean error, and its root-mean-square error in a change, were: density 3% low and 4% (32 cases, and 1 with no value); Young's modulus 14% low and 20% (32 cases); index 7% high and 11% (18 cases); dielectric constant κ 4% high and 24% (8 cases, and 2 with no value); Tauc gap 22% low and 29% (27 cases). Over amorphous materials of all sorts, they were 1% high and 2% for 50 bond lengths, and 1% high and 13% for 53 coordination numbers. Between like materials the Tauc gap did no better than predicting no change. There were too few cases to judge dielectric constant κ. No formation energy or thermal conductivity was compared. The check didn't have the cap on the spectrum, so the errors with that are untested.", "properties": {"density": {"bar": "met", "least_change_taken_as_resolved": "10%"}, "Young's modulus": {"bar": "missed, with an error in a change of 20%, against a bar of 13% and 44% for predicting no change", "least_change_taken_as_resolved": "22%"}, "refractive index": {"bar": "missed, with an error in a change of 11%, against a bar of 3.5% and 22% for predicting no change", "least_change_taken_as_resolved": "13%"}, "mean bond length": {"bar": "missed, with an error in a change of 2.7% among films, against a bar of 2% and 22% for predicting no change", "least_change_taken_as_resolved": "4%"}, "mean coordination number": {"bar": "missed, with an error in a change of 13% (15% among films), against a bar of 10% and 69% for predicting no change", "least_change_taken_as_resolved": "17%"}}, "failed": {"Tauc gap, between like materials": "an error in a change of 29%, against a bar of 9% and 24% for predicting no change"}}, "density_g_per_cm3": {"mean": 4.397, "standard_error": 0.025, "cells": 6}, "youngs_modulus_gpa": null, "refractive_index": {"mean": 3.416, "standard_error": 0.074, "cells": 4}, "static_dielectric_constant": {"mean": 19.832, "standard_error": 1.747, "cells": 3}, "tauc_gap_ev": {"mean": 0.842, "standard_error": 0.161, "cells": 4}, "mean_coordination": {"mean": 2.85, "standard_error": 0.017, "cells": 6}, "mean_bond_length_angstrom": {"mean": 2.472, "standard_error": 0.012, "cells": 6}, "formation_energy_ev_per_atom": {"mean": -0.096, "standard_error": 0.003, "cells": 6}, "reuss_lower_bound_on_youngs_modulus_gpa": null, "neighbours": {"Ge": {"Ge": {"number": 0.689, "median_distance_angstrom": 2.536}, "S": {"number": 1.598, "median_distance_angstrom": 2.282}, "Te": {"number": 1.269, "median_distance_angstrom": 2.686}}, "S": {"Ge": {"number": 2.198, "median_distance_angstrom": 2.282}}, "Te": {"Ge": {"number": 2.326, "median_distance_angstrom": 2.686}, "Te": {"number": 0.097, "median_distance_angstrom": 2.802}}}, "spectrum": {"note": "Near and below the gap it includes the defect states that so fast a quench leaves. There one cell's transition can dominate, and so coarse a mesh can exaggerate it.", "photon_energy_ev": [0.3, 0.8, 1.3, 1.8, 2.3, 2.8, 3.3, 3.8], "epsilon_2": [0.0, 4.995, 4.355, 5.47, 7.626, 9.136, 10.355, 10.779]}, "each_cells_hse06_gap_between_levels_at_gamma_ev": [0.54, 1.024, 0.923, 1.099], "hse06_shift_of_the_spectrum_ev": 0.366, "each_cells_refractive_index": [3.492, 3.414, 3.547, 3.201], "notes_on_the_results": {"why_null": "Values of youngs_modulus_gpa and reuss_lower_bound_on_youngs_modulus_gpa that aren't known to be sound are left out.", "remarks": ["Cell 1 gave no response to a field. Its gap in r²SCAN is under 0.25 eV, which is too narrow for a finite field.", "HSE06's highest filled and lowest empty levels at Γ may be a defect's.", "HSE06's shift is how much further apart it puts the six levels on each side of the gap, on average, than r²SCAN does.", "Tauc's line is fitted to the cells' mean r²SCAN spectrum of independent electrons, raised by HSE06's shift, where α is 100,000 to 400,000 cm⁻¹.", "The cells that have a spectrum have a mean density of 4.400 g/cm³.", "The index depends on the place and the shape of its cut. With a linear ramp from 0.2 eV below the cut to 0.2 eV above it, in place of the cap, it would be 3.688."]}, "run_times": ["melt and quench on a learned NEP in LAMMPS, and an anneal on PET-MAD-S 1.6, 6 runs (100 atoms): 924 to 1,531 s each on 4 vCPUs (AMD EPYC, Intel Xeon).", "r²SCAN+rVV10 relaxation in VASP, 6 runs (100 atoms): 394 to 1,785 s each on 16 vCPUs (AMD EPYC).", "r²SCAN response to a field in VASP, with no result: 99 s on 16 vCPUs (AMD EPYC).", "r²SCAN+rVV10 elastic constants in VASP, 6 runs (100 atoms): 879 to 1,251 s each on 16 vCPUs (AMD EPYC, Intel Xeon).", "HSE06 levels in VASP, 4 runs (100 atoms): 177 to 240 s each on 16 vCPUs (AMD EPYC).", "r²SCAN optical spectrum in VASP, 4 runs (100 atoms): 250 to 822 s each on 16 vCPUs (AMD EPYC, Intel Xeon).", "r²SCAN response to a field in VASP, 3 runs (100 atoms): 1,194 to 2,294 s each on 16 vCPUs (AMD EPYC, Intel Xeon).", "r²SCAN+rVV10 force constants in VASP, 3 runs (100 atoms): 390 to 795 s each on 16 vCPUs (AMD EPYC, Intel Xeon)."]}